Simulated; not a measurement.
{"formula": "Th4Si3S", "space_group": "I4/mmm", "property": "optical response and colour of a metal", "method": {"name": "r²SCAN", "program": "dft", "known_error": "In our tests on 21 metals, its reflectance near 633 nm missed the measured one by 4 percentage points in the median, but by 19 to 28 in copper, TiN and AuAl₂, and in an earlier test by 38 in VN."}, "notes": ["The spectrum is that of independent particles, without local fields or spin–orbit coupling. The free electrons' damping isn't calculated, but taken as 0.1 eV. The transitions between bands are smeared by 0.1 eV, and their lifetimes, which would smooth peaks and dips, are left out.", "A reflectance is a flat surface's at normal incidence, and the colour is that of its mirror reflection in daylight. They and ε are means over polarisations. The film is free-standing and has that mean ε, and the sunlight is AM1.5G. The sphere is far smaller than the wavelength, and a value for a range is a mean over photon energy.", "The lowest plasmon is taken as the first energy at which ε₁ rises through zero with an ε₂ under 2, or under 5 if that zero is sharp. The strongest peak of energy loss can lie far higher. Over 8 eV ε₁ often grazes zero, so the plasmon can be many eV wide, and another zero could have counted. Its energy hasn't been tested against measurement."], "structure": {"cell": {"a": 5.976, "c": 11.985}, "sites": [["Th", "4c", 0, 0.5, 0], ["Th", "4e", 0, 0, 0.2484], ["Si", "2a", 0, 0, 0], ["Si", "4d", 0, 0.5, 0.25], ["S", "2b", 0, 0, 0.5]], "relaxed_in": "r²SCAN", "starting_structure": "a calculated one from the Alexandria database"}, "values": {"unscreened_plasma_energy_of_free_electrons_eV": 3.37, "least_unscreened_plasma_energy_over_polarisations_eV": 2.88, "polarisation_of_plasmon_and_onset": "across c", "lowest_plasmon_eV": 14.23, "interband_onset_eV": null, "reflectance_percent": {"450 nm": 43, "550 nm": 42, "633 nm": 44, "650 nm": 44}, "permittivity_at_633_nm": {"ε1": 6.2, "ε2": 15}, "interband_ε2": {"0.5 eV": 42, "0.75 eV": 12, "1 eV": 8.3, "1.25 eV": 9.6, "1.5 eV": 14, "2 eV": 15, "3 eV": 14, "5 eV": 6.1}, "colour_CIELAB": {"L*": 72, "a*": 1, "b*": 0, "C*": 2}, "sunlight_absorbed_by_an_opaque_piece_percent": 54, "daylight_through_a_10_nm_film_percent": 31, "width_of_hyperbolic_range_eV": 0.0, "absorption_of_a_small_sphere_in_water_um2_per_um3": {"400 to 700 nm": 14, "700 to 1350 nm": 7.2}, "mean_interband_ε2_from_800_to_2500_nm": 13}, "ground_state": {"method": "r²SCAN", "program": "dft", "energy_above_hull_meV_per_atom": 0, "magnetic_order": "none"}, "notes_on_the_results": {"notes": ["The free electrons' plasma energy is 3.37 eV (3.6 across c and 2.9 along c). The plasmon is given for light polarised across c, where the crystal conducts best. That polarisation's ε₁ first rises through zero at 1.00 eV, but with an ε₂ of 11 that is too damped to count as a plasmon. The lowest zero that is sharp, or has little loss, is the plasmon at 14.23 eV.", "Up to 8 eV, the mean ε₂ of the transitions between bands has local peaks of 15 at 1.8 eV and 13 at 6.3 eV. For light polarised across c, the ε₂ of the transitions between bands is already over 1 at 0.3 eV, the lowest energy that is looked at, so no onset is given. A clear window, in which it stays under 1 just above the plasmon, is looked for only where the plasmon lies under 5 eV.", "At 633 nm, depending on the polarisation, it reflects 45% across c and 42% along c, a contrast of 2 points by the unrounded values.", "Between 0.5 and 5 eV, a small sphere of it in water absorbs with its most prominent peak at 4.08 eV, where its cross-section for each volume is 57 μm² per μm³ and ε is −0.73 + 5.8i. The sphere's plasmon needs ε₁ near −3.5 and a small ε₂.", "From 3.20 eV to 3.73 eV, ε₁ is negative for one polarisation and positive for another, and that is the widest of several such stretches. But to count as hyperbolic it has to be larger in size than ε₂ in both, and no such range is 0.05 eV wide. Within that stretch it comes nearest at 3.64 eV, where ε is −1.7 + 10i across c and 2.3 + 13i along c."]}, "run_times": {"this_property": ["r²SCAN single point with independent-particle optics (8 atoms, 288 k-points, 144-point k-mesh for the optics, 143 bands, k·p interpolation between the k-points): 39 s on 4 vCPUs (AMD EPYC)."]}}